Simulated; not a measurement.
{"formula": "C18H12N6O4Zn", "space_group": "C2", "property": "Seebeck coefficient against doping and temperature", "of": {"carriers": "holes"}, "method": {"name": "Boltzmann equation at a constant relaxation time, on HSE06's bands with spin–orbit coupling, as our own script fitted them to its levels and r²SCAN's", "program": "The DFT code and BoltzTraP2 26.3.1", "known_error": "In our only tests with gaps over 1 eV in r²SCAN, on three oxides and TiCoSb, whose gaps reach 2.2 eV, it fell short of all 14 measured coefficients, typically by a third."}, "notes": ["BoltzTraP2 interpolated the bands from 156 k-points that symmetry leaves distinct, and misses further points near the edges by about 3 meV.", "Each mass is that of one parabolic band with as many holes and the same conductivity or Seebeck coefficient.", "While one sign of carrier conducts, the coefficient depends on how the relaxation time changes with energy, and not on its length. The second set of values has scattering in proportion to the density of states, which in doped crystals missed measurements by more, nearly always falling short, and sometimes had the wrong sign.", "The highest power factor is sought among the dopings of 10¹⁷ to 10²¹ per cm³ that give the coefficient the carriers' own sign, and leave the Fermi level within 0.5 eV of the gap.", "Doping only moves the Fermi level in the static crystal's bands, which is crude at 10²¹ per cm³. Phonon drag and polarons are left out, and whether the crystal can be so doped or so heated isn't calculated.", "The remaining notes are on the crystal's structure and ground state.", "The gap in r²SCAN+rVV10 is typically 20 to 30% too narrow, by our tests."], "caution": "Some of these results are doubtful; see the notes after them.", "structure": {"cell": {"a": 13.06, "b": 7.882, "c": 8.172, "beta": 94.35}, "sites": [["Zn", "2a", 0, -0.001, 0], ["C", "4c", 0.0907, 0.2446, 0.2424], ["C", "4c", 0.0887, 0.8967, 0.7168], ["C", "4c", 0.1166, 0.5906, 0.6458], ["C", "4c", 0.1183, 0.7614, 0.6012], ["C", "4c", 0.1314, 0.4655, 0.5309], ["C", "4c", 0.1404, 0.8066, 0.4428], ["C", "4c", 0.1469, 0.5144, 0.3709], ["C", "4c", 0.1545, 0.6835, 0.326], ["C", "4c", 0.1964, 0.3883, 0.1051], ["O", "4c", 0.0603, 0.8422, 0.8549], ["O", "4c", 0.0907, 0.0477, 0.6753], ["N", "4c", 0.1036, 0.1636, 0.1051], ["N", "4c", 0.148, 0.3874, 0.2479], ["N", "4c", 0.1714, 0.2539, 0.0174], ["H", "4c", 0.0385, 0.2057, 0.3318], ["H", "4c", 0.1013, 0.5569, 0.7701], ["H", "4c", 0.13, 0.3324, 0.5646], ["H", "4c", 0.1422, 0.9398, 0.4114], ["H", "4c", 0.1674, 0.7179, 0.2008], ["H", "4c", 0.2483, 0.4878, 0.0736]], "relaxed_in": "r²SCAN+rVV10", "starting_structure": "a measured one from the Crystallography Open Database"}, "values": {"net_doping_per_cm3": [1e+18, 1e+19, 1e+20, 1e+21], "seebeck_coefficient_microvolt_per_K": {"300 K": [621, 423, 224, 33], "600 K": [670, 471, 272, 76], "900 K": [702, 504, 305, 111]}, "seebeck_coefficient_with_scattering_by_density_of_states_microvolt_per_K": {"300 K": [613, 415, 218, 2], "600 K": [650, 451, 251, 34], "900 K": [673, 475, 275, 67]}, "seebeck_coefficient_by_axis_microvolt_per_K": {"best conducting": {"300 K": [626, 428, 228, 27], "600 K": [670, 471, 271, 74], "900 K": [702, 504, 305, 111]}, "second": {"300 K": [612, 413, 214, 31], "600 K": [660, 461, 262, 65], "900 K": [690, 492, 293, 95]}, "third": {"300 K": [650, 454, 278, 101], "600 K": [761, 563, 364, 148], "900 K": [778, 580, 380, 169]}}, "conductivity_over_relaxation_time_1e18_per_ohm_m_s": {"300 K": [0.016, 0.16, 1.6, 14], "600 K": [0.015, 0.15, 1.4, 11], "900 K": [0.012, 0.12, 1.1, 8.8]}, "conductivity_over_relaxation_time_by_axis_1e18_per_ohm_m_s": {"best conducting": {"300 K": [0.028, 0.28, 2.9, 25], "600 K": [0.027, 0.27, 2.7, 20], "900 K": [0.021, 0.21, 2.1, 16]}, "second": {"300 K": [0.018, 0.18, 1.8, 13], "600 K": [0.015, 0.15, 1.5, 11], "900 K": [0.012, 0.12, 1.1, 8.2]}, "third": {"300 K": [0.00094, 0.0093, 0.092, 2.6], "600 K": [0.0016, 0.016, 0.16, 2.4], "900 K": [0.0018, 0.019, 0.19, 2.1]}}, "fermi_level_below_the_valence_band_top_eV": {"300 K": [-0.13, -0.07, 0.0, 0.14], "600 K": [-0.3, -0.18, -0.06, 0.12], "900 K": [-0.5, -0.32, -0.13, 0.09]}, "conductivity_mass_in_electron_masses": {"300 K": [1.8, 1.8, 1.8, 2.1], "600 K": [1.9, 1.9, 2.0, 2.5], "900 K": [2.4, 2.4, 2.5, 3.2]}, "seebeck_mass_in_electron_masses": {"300 K": [2.7, 2.7, 2.5, 1.1], "600 K": [2.0, 1.9, 1.9, 1.3], "900 K": [1.7, 1.7, 1.6, 1.4]}, "highest_power_factor_over_relaxation_time_1e10_W_per_m_K2_s": {"300 K": 8.7, "600 K": 13, "900 K": 15}, "doping_at_that_power_factor_per_cm3": {"300 K": 2e+20, "600 K": 3e+20, "900 K": 4e+20}, "seebeck_coefficient_at_that_power_factor_microvolt_per_K": {"300 K": 171, "600 K": 184, "900 K": 190}, "gap_of_these_bands_eV": 4.39}, "ground_state": {"method": "r²SCAN+rVV10", "program": "dft", "energy_above_hull_meV_per_atom": 240, "magnetic_order": "none"}, "notes_on_the_results": {"notes": ["The bands are r²SCAN's, corrected by a fit to HSE06's own levels at 61 k-points. Near the edges the fit misses a point that is left out of it by about 20 meV, on average.", "The bands have a gap of 4.39 eV, against a gap of 3.63 eV in r²SCAN with spin–orbit coupling.", "Within 0.3 eV of their top, the valence bands have maxima at the zone-boundary point k = (1, 0, 0) (one valley). Here k is in the reciprocal axes of the conventional cell. Near the valence band's top the fit misses one of HSE06's own levels by 72 meV, so a valley there may be only the fit's, and the holes' masses and coefficients may be well off. Valleys with a barrier of under 15 meV between them count as one.", "The values without an axis are for grains of all orientations side by side. In so low a symmetry the axes are the conductivity's principal ones, which are found anew at each doping and temperature. It can conduct under 5% as well along the third as it does at best, so the coefficient there is of little use.", "The remaining notes are on the crystal's structure and ground state.", "Its volume ends 5% smaller than in the measured structure from which it began. The calculation leaves out thermal and zero-point expansion."]}, "run_times": {"this_property": ["r²SCAN single point (41 atoms, 24 k-points): 23 s on 4 vCPUs (AMD EPYC).", "r²SCAN single point (41 atoms, 90 k-points): 21 s on 16 vCPUs (AMD EPYC).", "r²SCAN single point with band energies, 2 runs (41 atoms, 24 k-points): 12 s (bands at 21 k-points) and 20 s (bands at 43 k-points) on 16 vCPUs (AMD EPYC).", "r²SCAN+SOC single point with band energies, 5 runs (41 atoms, 24 k-points): from 29 s (bands at 7 k-points) to 91 s (bands at 82 k-points) on 16 vCPUs (Intel Xeon), summing to 5.2 min.", "Gaussian-process model of a hybrid's correction to the bands, 5 runs: 1 to 6 s each on 4 vCPUs (Intel Xeon), summing to 15 s.", "HSE06+SOC single point with band energies, 5 runs (41 atoms, 16 k-points, light settings): from 2.5 min (bands at 12 k-points) to 4.9 min (bands at 9 k-points) on 32 vCPUs, summing to 19 min.", "BoltzTraP2, band interpolation and Boltzmann transport (41 atoms, 28 bands, 156 irreducible k-points): 10 s on 4 vCPUs (Intel Xeon).", "BoltzTraP2, band interpolation and search for valleys (41 atoms, 28 bands, 156 irreducible k-points): 3 s on 4 vCPUs (Intel Xeon).", "Together these used 12 vCPU-hours."]}}